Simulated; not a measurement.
{"series": "Guests put into the same voids of amorphous Ta₇₅Si₂₅, in which only the guest changes", "guest": "Mg", "host": "amorphous Ta₇₅Si₂₅", "what": "One extra Mg atom, put in turn into each cell's roomiest void and the roomiest that lies 4.5 Å or more from that, and the lowest way that was found out of the place in which it comes to rest. That can be the site of a host atom, which it has pushed away. These are single hops, often uphill or with neighbours moving too, and not a path across the film.", "method": "Plane-wave PAW DFT in our DFT code, in neutral cells at the host's own lattice, with a Gaussian smearing of 0.1 eV and no vibrational terms. r²SCAN relaxed the atoms to about 0.025 eV/Å, and ran climbing-image elastic bands to 0.06, at the one k-point (¼, ¼, ¼) and without the program's default test that a top has only one unstable direction. Its energies are single points with a search for lower electronic states, on a shifted 2×2×2 mesh, with a smooth cutoff centred on 510 eV, and are extrapolated to no smearing. PBEsol and RPBE have the same structures, scaled to the host's volume in that functional, with no relaxation or search of their own, so a very low barrier can come out negative. They start from r²SCAN's state, or for a foreign guest from V to Ni afresh, with a moment on it.", "search": "The learned potential PET-MAD-S 1.6 let the guest fall, up to six times, to any lower state that it found within 2 Å or behind a barrier under 0.3 eV. It then pulled it in up to 16 directions until it rested in a well 2 Å or more away, and relaxed up to six of those paths. r²SCAN ran up to four of the lowest. From r²SCAN's start, another learned potential then made bands to up to 32 points around the guest, and r²SCAN ran up to three of the lowest. Where r²SCAN met a lower start, both searches proposed again from there, for up to six rounds in all. r²SCAN's lowest band from the last start that moves the guest 1.8 Å or more is given, with any that ends in a well preferred.", "definitions": "The solution energy is the cell's with the guest, less the host's and that of an atom of the guest's element. Where the host relaxed to a lower state once the guest was taken out, that state is the reference (host_settled_by_eV). The barrier is the path's top over its start, and the top over the element is the sum of those two. Any settling of the glass along the path counts in its top and end. An element's reference is its crystal, relaxed in each functional: hexagonal close-packed Mg. A rate is (kT/h) exp(−barrier/kT), with that prefactor assumed, for a guest that is already at the start. It ignores the hop back, and so is no rate of diffusion. Neighbours lie within 0.45 Å of the sum of the two covalent radii. Charges and volumes are Bader's, and are null where the program warned of unstable basins at or beside the guest, and for Be, whose charges proved erratic. Moments are Hirshfeld's, and in a host that is otherwise no magnet a small one on the cell alone may be an artefact. atoms_near lists those within 3.6 Å of the guest, by their x, y and z from it in Å. band is at the one k-point, and gives each image's distance of the guest from its start in Å, and its energy in eV. Of the other bands, an unfinished one was usually stopped as too high, so its top is no saddle, and one to no well ends under 0.05 eV below its top. band's_warnings are the program's own codes. estimated_change_at_a_relaxed_volume_eV comes from the pressures and the bulk modulus, and isn't included in any value.", "lab_check": "This missed its check. It rests on three loose measurements of Cu's activation energy, with a mark of 25% on average. The last probably includes the energy of solution, and our mean top over the element is 58% under it. We found no value that we could use for amorphous Ta–N, Ta–Si–N, Ti–Si–N, W–N or a carbide. In 32 scored cases in metallic glasses the same barrier was on average 53% off, and too low in all. So these single hops' barriers and rates shouldn't be taken for those of long-range diffusion. No solution energy was checked.", "known_errors": "Sites differ, so in nitrides and carbides a case's mean solution energy has a standard error of about 0.24 eV (34% of its typical size), and its mean barrier one of 0.23 eV (18%). In other hosts those are 0.16 eV (26%) and 0.18 eV (16%). A missed path leaves a barrier too high, and a missed site leaves a solution energy too high and usually its barrier too low. A settling of the glass that no run exposed counts as binding, and leaves a solution energy too low. The later rounds of the search lowered the first round's top by over 0.1 eV in 161 of 791 voids. In 5% of hops the motion across the top is chiefly the host's, so the barrier of the guest's own step may differ. In 15 cases, a search twice as hard from another seed moved 90 solution energies by a mean of 0.24 eV (31% of their mean size): 22 down and 14 up by over 0.1 eV, and at worst by 2.0. It moved 88 barriers by a mean of 0.29 eV (22% of their mean size): 22 down and 24 up by over 0.1 eV, and at worst by 2.5. It moved those 15 cases' mean barriers by a mean of 0.16 eV (12% of their mean size). Going from the one k-point to the mesh moved 1309 barriers of voids and vacancies by a mean of 0.05 eV (5% of their mean size), and a 3×3×3 mesh then moved 16 voids' barriers by a mean of 0.02 eV (1% of their mean size). VASP's r²SCAN, on the same structures, differed from 23 barriers by a mean of 0.005 eV (0.5% of their mean size). The test of a top's order left 13 voids' barriers unchanged, 12 of them in metallic glasses. Three more, in trial cells of nitrides, gave no comparison, as the repeat found a lower start. No larger cell was tried.", "the_host": {"cells": "3 periodic cells with no surface, chosen from four or five for a low energy and no strong Bragg peak, though so small a cell can be partly ordered or demixed. Learned potentials quenched them from the melt (NEP89, under 1 GPa, at about 4 and 60 K/ps). The learned PET-MAD-S 1.6 annealed each briefly and kept whichever of 770 or more local disturbances, swaps of unlike atoms among them, lowered it, and r²SCAN relaxed it to about zero stress. Such a glass can still settle further, and a deposited film can be more porous, less pure or crystalline.", "atoms_in_a_cell": {"Si": 25, "Ta": 75}, "in_r²SCAN_without_spin": {"density_g_cm3": 13.92, "one_cell's_rough_bulk_modulus_GPa": 210, "states_at_the_Fermi_level_per_eV_and_atom": 0.59, "mean_Bader_charges_e": {"Si": -1.31, "Ta": 0.44}}}, "over_the_voids": {"solution_energy_eV": {"count": 6, "mean": {"r²SCAN": 2.47, "PBEsol": 2.44, "RPBE": 2.37}, "r²SCAN's_range": [1.76, 3.06], "r²SCAN's_standard_error": 0.19, "methods'_agreement_beyond_0.05_eV": {"on_each_member's_sign": {"agree": 6, "disagree": 0}, "on_each_pair's_order": {"agree": 14, "disagree": 0, "too_close_to_tell": 1}}}, "barrier_eV": {"count": 6, "mean": {"PBEsol": 0.95, "RPBE": 0.98}, "r²SCAN's_range": [0.34], "r²SCAN's_standard_error": 0.22, "methods'_agreement_beyond_0.05_eV": {"on_each_member's_sign": {"agree": 6, "disagree": 0}, "on_each_pair's_order": {"agree": 14, "disagree": 0, "too_close_to_tell": 1}}}, "top_over_the_element_eV": {"count": 6, "mean": {"r²SCAN": 3.52, "PBEsol": 3.4, "RPBE": 3.35}, "r²SCAN's_range": [2.71], "r²SCAN's_standard_error": 0.27, "methods'_agreement_beyond_0.05_eV": {"on_each_member's_sign": {"agree": 6, "disagree": 0}, "on_each_pair's_order": {"agree": 13, "disagree": 0, "too_close_to_tell": 2}}}}, "voids": [{"cell": 1, "solution_energy_eV": {"r²SCAN": 2.52, "PBEsol": 2.51, "RPBE": 2.38}, "barrier_eV": {"r²SCAN": 0.73, "PBEsol": 0.69, "RPBE": 0.78}, "top_over_the_element_eV": {"r²SCAN": 3.26, "PBEsol": 3.2, "RPBE": 3.15}, "end_over_start_eV": {"r²SCAN": 0.3, "PBEsol": 0.19, "RPBE": 0.3}, "log10_of_the_hop's_rate_per_s": {"100 °C": {"r²SCAN": 3.0, "PBEsol": 3.6, "RPBE": 2.4}, "400 °C": {"r²SCAN": 7.7, "PBEsol": 8.0, "RPBE": 7.3, "spread": 0.7}}, "in_r²SCAN": {"start's_distance_from_the_void_Å": 1.8, "at_the_start": {"neighbours": {"Si": {"count": 2, "shortest_Å": 2.51, "mean_Å": 2.72}, "Ta": {"count": 9, "shortest_Å": 2.58, "mean_Å": 2.93}}, "charge_e": 1.51, "volume_Å³": 5.1, "moment_μB": 0.0}, "host_atoms_displaced_over_1_Å_at_the_start": {"Ta": 1}, "rise_in_the_cell's_pressure_on_insertion_GPa": 2.4, "estimated_change_at_a_relaxed_volume_eV": {"solution_energy": -0.15, "barrier": 0.02}, "at_the_top": {"neighbours": {"Si": {"count": 2, "shortest_Å": 2.4, "mean_Å": 2.47}, "Ta": {"count": 8, "shortest_Å": 2.46, "mean_Å": 2.82}}, "charge_e": 1.48, "volume_Å³": 4.9, "moment_μB": 0.0}, "moving_most_across_the_top": "the guest", "at_the_end": {"neighbours": {"Si": {"count": 2, "shortest_Å": 2.49, "mean_Å": 2.63}, "Ta": {"count": 10, "shortest_Å": 2.59, "mean_Å": 2.96}}, "charge_e": 1.52, "volume_Å³": 5.1, "moment_μB": 0.0}, "jump_Å": 2.68, "neighbours_left_behind": 6, "other_atoms_that_moved_over_1_Å": ["Ta 1.4", "Ta 1.3", "Si 1.0"], "band": [[0.0, 0.0], [0.1, 0.08], [0.3, 0.13], [0.4, 0.26], [0.9, 0.6], [1.4, 0.79], [1.9, 0.62], [2.2, 0.4], [2.4, 0.35], [2.7, 0.2]], "other_bands'_tops_eV": ["0.79", "1.38 (unfinished)", "1.50 (unfinished)"], "moved_with_spin": false, "rise_in_the_cell's_pressure_from_start_to_top_GPa": -0.21}}, {"cell": 1, "end_over_start_eV": {"PBEsol": 0.02, "RPBE": 0.05}, "log10_of_the_hop's_rate_per_s": {"100 °C": {"r²SCAN": -2.2, "PBEsol": -2.2, "RPBE": -1.7, "spread": 0.5}, "400 °C": {"r²SCAN": 4.8, "PBEsol": 4.8, "RPBE": 5.1, "spread": 0.3}}, "in_r²SCAN": {"start's_distance_from_the_void_Å": 1.0, "at_the_start": {"neighbours": {"Si": {"count": 3, "shortest_Å": 2.53, "mean_Å": 2.65}, "Ta": {"count": 7, "shortest_Å": 2.64, "mean_Å": 2.92}}, "charge_e": 1.53, "volume_Å³": 5.2, "moment_μB": 0.0}, "host_atoms_displaced_over_1_Å_at_the_start": {"Ta": 1}, "rise_in_the_cell's_pressure_on_insertion_GPa": 2.27, "estimated_change_at_a_relaxed_volume_eV": {"solution_energy": -0.13, "barrier": -0.02}, "at_the_top": {"neighbours": {"Si": {"count": 2, "shortest_Å": 2.42, "mean_Å": 2.44}, "Ta": {"count": 7, "shortest_Å": 2.53, "mean_Å": 2.84}}, "charge_e": 1.5, "volume_Å³": 5.0, "moment_μB": 0.0}, "moving_most_across_the_top": "the guest", "at_the_end": {"neighbours": {"Si": {"count": 2, "shortest_Å": 2.56, "mean_Å": 2.66}, "Ta": {"count": 9, "shortest_Å": 2.63, "mean_Å": 2.88}}, "charge_e": 1.53, "volume_Å³": 5.0, "moment_μB": 0.0}, "jump_Å": 4.28, "neighbours_left_behind": 8, "other_atoms_that_moved_over_1_Å": ["Ta 1.4", "Ta 1.4"], "band": [[0.0, 0.0], [0.3, 0.17], [0.7, 0.33], [1.3, 0.26], [1.8, 0.02], [1.9, 0.08], [2.4, 0.5], [3.1, 1.13], [3.9, 0.61], [4.1, 0.27], [4.3, 0.15]], "other_bands'_tops_eV": ["1.16", "2.16 (unfinished)", "2.30 (unfinished)"], "moved_with_spin": false, "rise_in_the_cell's_pressure_from_start_to_top_GPa": 0.14}}, {"cell": 2, "solution_energy_eV": {"r²SCAN": 2.15, "PBEsol": 2.17, "RPBE": 2.05}, "barrier_eV": {"PBEsol": 1.09, "RPBE": 1.12}, "top_over_the_element_eV": {"r²SCAN": 3.35, "PBEsol": 3.26, "RPBE": 3.16}, "end_over_start_eV": {"r²SCAN": 0.01, "PBEsol": 0.05, "RPBE": 0.03}, "log10_of_the_hop's_rate_per_s": {"100 °C": {"r²SCAN": -3.3, "PBEsol": -1.8, "RPBE": -2.2, "spread": 1.5}, "400 °C": {"r²SCAN": 4.2, "PBEsol": 5.0, "RPBE": 4.8, "spread": 0.8}}, "host_settled_by_eV": {"r²SCAN": 0.09}, "in_r²SCAN": {"at_the_start": {"neighbours": {"Si": {"count": 3, "shortest_Å": 2.58, "mean_Å": 2.71}, "Ta": {"count": 9, "shortest_Å": 2.77, "mean_Å": 3.0}}, "charge_e": 1.54, "volume_Å³": 5.3, "moment_μB": 0.0, "atoms_near": "Si 1.33 -1.13 -1.90; Si 0.08 1.88 1.79; Ta -1.70 1.97 -0.97; Ta 1.64 -0.22 2.25; Ta -1.78 -2.16 0.51; Ta -1.01 -1.52 -2.23; Ta 1.07 -2.73 0.02; Si -2.77 0.45 0.94; Ta 2.99 0.56 -0.24; Ta 1.16 2.79 -0.50; Ta 0.64 1.10 -2.88; Si 0.06 -2.29 2.48; Ta -1.54 -0.21 3.17"}, "host_atoms_displaced_over_1_Å_at_the_start": {"Si": 1}, "rise_in_the_cell's_pressure_on_insertion_GPa": 2.4, "estimated_change_at_a_relaxed_volume_eV": {"solution_energy": -0.15, "barrier": 0.02}, "at_the_top": {"neighbours": {"Si": {"count": 3, "shortest_Å": 2.46, "mean_Å": 2.52}, "Ta": {"count": 7, "shortest_Å": 2.55, "mean_Å": 2.88}}, "charge_e": 1.51, "volume_Å³": 5.0, "moment_μB": 0.0}, "moving_most_across_the_top": "Si, 2.5 Å from the guest", "at_the_end": {"neighbours": {"Si": {"count": 2, "shortest_Å": 2.64, "mean_Å": 2.74}, "Ta": {"count": 9, "shortest_Å": 2.66, "mean_Å": 2.95}}, "charge_e": 1.53, "volume_Å³": 5.3, "moment_μB": 0.0}, "jump_Å": 2.31, "neighbours_left_behind": 6, "other_atoms_that_moved_over_1_Å": ["Si 2.6", "Si 1.8"], "band": [[0.0, 0.0], [0.2, 0.27], [0.5, 0.42], [0.7, 0.21], [0.9, 0.32], [0.71], [1.5, 1.05], [1.6], [1.9, 0.85], [2.1, 0.38], [2.3, 0.02]], "other_bands'_tops_eV": ["2.25 (unfinished)", "2.80 (unfinished)", "2.85 (unfinished)"], "moved_with_spin": false, "rise_in_the_cell's_pressure_from_start_to_top_GPa": -0.18}}, {"cell": 2, "took_the_site_of_a_host_atom": "Ta", "doubts": ["Some of these results are doubtful; see the notes after them."], "solution_energy_eV": {"r²SCAN": 2.79, "PBEsol": 2.76, "RPBE": 2.66}, "barrier_eV": {"PBEsol": 1.76, "RPBE": 1.73}, "top_over_the_element_eV": {"PBEsol": 4.52, "RPBE": 4.38}, "end_over_start_eV": {"PBEsol": 1.27, "RPBE": 1.41}, "log10_of_the_hop's_rate_per_s": {"100 °C": {"r²SCAN": -13.3, "PBEsol": -10.9, "RPBE": -10.4, "spread": 2.9}, "400 °C": {"r²SCAN": -1.4, "PBEsol": -0.1, "RPBE": 0.2, "spread": 1.6}}, "host_settled_by_eV": {"r²SCAN": 0.09}, "in_r²SCAN": {"start's_distance_from_the_void_Å": 3.7, "at_the_start": {"neighbours": {"Si": {"count": 3, "shortest_Å": 2.52, "mean_Å": 2.61}, "Ta": {"count": 10, "shortest_Å": 2.68, "mean_Å": 3.11}}, "charge_e": 1.57, "volume_Å³": 5.1, "moment_μB": 0.0}, "host_atoms_displaced_over_1_Å_at_the_start": {"Si": 1, "Ta": 1}, "rise_in_the_cell's_pressure_on_insertion_GPa": 2.25, "estimated_change_at_a_relaxed_volume_eV": {"solution_energy": -0.13, "barrier": -0.07}, "at_the_top": {"neighbours": {"Si": {"count": 2, "shortest_Å": 2.44, "mean_Å": 2.45}, "Ta": {"count": 8, "shortest_Å": 2.62, "mean_Å": 2.91}}, "charge_e": 1.52, "volume_Å³": 5.2, "moment_μB": 0.0}, "moving_most_across_the_top": "Ta, 5.9 Å from the guest", "at_the_end": {"neighbours": {"Si": {"count": 3, "shortest_Å": 2.42, "mean_Å": 2.62}, "Ta": {"count": 8, "shortest_Å": 2.59, "mean_Å": 2.9}}, "charge_e": 1.51, "volume_Å³": 4.9, "moment_μB": 0.0}, "jump_Å": 2.61, "neighbours_left_behind": 7, "other_atoms_that_moved_over_1_Å": ["Ta 2.5", "Si 2.3", "Ta 2.1"], "band": [[0.0, 0.0], [0.2, 0.44], [0.5, 0.96], [1.1, 1.66], [1.6, 1.77], [1.8, 1.83], [1.7, 1.94], [1.8, 1.86], [2.2, 1.87], [2.5, 1.66], [2.6, 1.38]], "other_bands'_tops_eV": ["2.06", "3.65", "2.50 (unfinished)", "3.16 (unfinished)", "3.49 (unfinished)"], "moved_with_spin": false, "rise_in_the_cell's_pressure_from_start_to_top_GPa": 0.52}, "notes_on_the_results": {"doubts": ["The motion across the top is chiefly that of other atoms, so the barrier of the hopping atom's own step may differ."]}}, {"cell": 3, "solution_energy_eV": {"r²SCAN": 3.06, "PBEsol": 3.02, "RPBE": 3.05}, "barrier_eV": {"r²SCAN": 0.34, "PBEsol": 0.29, "RPBE": 0.3}, "top_over_the_element_eV": {"r²SCAN": 3.39, "PBEsol": 3.31, "RPBE": 3.35}, "end_over_start_eV": {"r²SCAN": -1.49, "PBEsol": -1.52, "RPBE": -1.4}, "log10_of_the_hop's_rate_per_s": {"100 °C": {"r²SCAN": 8.4, "PBEsol": 9.0, "RPBE": 8.8, "spread": 0.6}, "400 °C": {"r²SCAN": 10.6, "PBEsol": 11.0, "RPBE": 10.9, "spread": 0.4}}, "in_r²SCAN": {"start's_distance_from_the_void_Å": 0.6, "at_the_start": {"neighbours": {"Si": {"count": 1, "shortest_Å": 2.79, "mean_Å": 2.79}, "Ta": {"count": 8, "shortest_Å": 2.54, "mean_Å": 2.69}}, "charge_e": 1.45, "volume_Å³": 4.9, "moment_μB": 0.0}, "host_atoms_displaced_over_1_Å_at_the_start": {}, "rise_in_the_cell's_pressure_on_insertion_GPa": 2.03, "estimated_change_at_a_relaxed_volume_eV": {"solution_energy": -0.11, "barrier": -0.01}, "at_the_top": {"neighbours": {"Si": {"count": 1, "shortest_Å": 2.95, "mean_Å": 2.95}, "Ta": {"count": 8, "shortest_Å": 2.58, "mean_Å": 2.73}}, "charge_e": 1.44, "volume_Å³": 5.3, "moment_μB": 0.0}, "moving_most_across_the_top": "Ta, 3.0 Å from the guest", "at_the_end": {"neighbours": {"Si": {"count": 1, "shortest_Å": 2.77, "mean_Å": 2.77}, "Ta": {"count": 9, "shortest_Å": 2.63, "mean_Å": 2.88}}, "charge_e": 1.49, "volume_Å³": 5.5, "moment_μB": 0.0}, "jump_Å": 2.5, "neighbours_left_behind": 4, "other_atoms_that_moved_over_1_Å": ["Ta 1.2", "Ta 1.0"], "band": [[0.0, 0.0], [0.2, 0.18], [0.3], [0.4, 0.32], [0.7, 0.28], [0.11], [1.6, -0.31], [2.2, -1.02], [2.5, -1.38], [2.5, -1.46]], "other_bands'_tops_eV": ["0.46", "0.46", "0.68 (unfinished)", "0.69 (unfinished)", "1.01 (unfinished)"], "moved_with_spin": false, "rise_in_the_cell's_pressure_from_start_to_top_GPa": 0.12}}, {"cell": 3, "took_the_site_of_a_host_atom": "Si", "solution_energy_eV": {"r²SCAN": 1.76, "PBEsol": 1.79, "RPBE": 1.7}, "barrier_eV": {"r²SCAN": 0.94, "PBEsol": 0.77, "RPBE": 0.88}, "top_over_the_element_eV": {"r²SCAN": 2.71, "PBEsol": 2.56, "RPBE": 2.58}, "end_over_start_eV": {"r²SCAN": 0.16, "PBEsol": 0.01, "RPBE": 0.17}, "log10_of_the_hop's_rate_per_s": {"100 °C": {"r²SCAN": 0.2, "PBEsol": 2.5, "RPBE": 1.0, "spread": 2.3}, "400 °C": {"r²SCAN": 6.1, "PBEsol": 7.4, "RPBE": 6.6, "spread": 1.3}}, "in_r²SCAN": {"start's_distance_from_the_void_Å": 2.2, "at_the_start": {"neighbours": {"Si": {"count": 1, "shortest_Å": 2.55, "mean_Å": 2.55}, "Ta": {"count": 9, "shortest_Å": 2.63, "mean_Å": 2.79}}, "charge_e": 1.48, "volume_Å³": 5.1, "moment_μB": 0.0, "atoms_near": "Si 1.63 -1.47 -1.30; Ta -2.14 -1.52 0.21; Ta 2.63 0.07 0.50; Ta -0.10 2.63 -0.61; Ta -2.22 0.83 -1.48; Ta 0.83 0.66 2.60; Ta 0.65 -2.65 0.67; Ta -1.64 1.71 1.64; Ta -0.78 -1.82 -2.13; Ta 1.09 0.73 -2.61"}, "host_atoms_displaced_over_1_Å_at_the_start": {"Si": 1}, "rise_in_the_cell's_pressure_on_insertion_GPa": 2.26, "estimated_change_at_a_relaxed_volume_eV": {"solution_energy": -0.13, "barrier": -0.03}, "at_the_top": {"neighbours": {"Ta": {"count": 10, "shortest_Å": 2.7, "mean_Å": 3.02}}, "charge_e": 1.48, "volume_Å³": 6.0, "moment_μB": 0.0, "atoms_near": "Ta 2.09 -0.09 1.70; Ta -1.85 -1.90 -0.83; Ta -0.10 1.62 -2.27; Ta -0.93 2.64 0.28; Ta 0.19 -2.47 1.45; Ta -2.36 -0.82 1.58; Si 1.13 -0.62 -2.68; Ta 2.82 -1.13 -0.75; Ta -2.95 0.90 -0.62; Ta -0.04 0.59 3.42; Ta 1.71 3.04 -0.69"}, "moving_most_across_the_top": "Si, 3.0 Å from the guest", "at_the_end": {"neighbours": {"Ta": {"count": 11, "shortest_Å": 2.66, "mean_Å": 3.02}}, "charge_e": 1.48, "volume_Å³": 5.7, "moment_μB": 0.0}, "jump_Å": 2.09, "neighbours_left_behind": 3, "other_atoms_that_moved_over_1_Å": ["Si 3.2", "Ta 1.5", "Si 1.1", "Ta 1.1", "Ta 1.0"], "band": [[0.0, 0.0], [0.1, 0.8], [0.3, 1.1], [0.6, 1.02], [1.0, 1.15], [1.5, 0.95], [1.9, 0.69], [2.1, 0.26], [1.9, 0.25], [2.1, 0.24]], "other_bands'_tops_eV": ["1.75 (unfinished)", "2.98 (unfinished)", "4.51 (unfinished)", "5.23 (unfinished)"], "proposed_paths_that_gave_no_band": 1, "moved_with_spin": false, "rise_in_the_cell's_pressure_from_start_to_top_GPa": 0.26}}], "run_times": ["a search for paths on the learned potential PET-MAD-S 1.6 (101 atoms): 3,441 s on 16 vCPUs (AMD EPYC).", "r²SCAN relaxations and elastic bands in our DFT code, for a guest in a void, 14 runs (101 atoms): 48 to 216 s each on one H100.", "searches for saddles and their ends with a learned potential, and not DFT, 7 runs (101 atoms): 72 to 157 s each on one shared H100.", "searches for lower electronic states, and single points in r²SCAN, PBEsol and RPBE, in our DFT code, 9 runs (100 to 101 atoms): 50 to 154 s each on one H100.", "a search for paths on the learned potential PET-MAD-S 1.6 (101 atoms): 2,540 s on 4 vCPUs (AMD EPYC).", "r²SCAN relaxation of an element's crystal in our DFT code (2 atoms): 7 s on 8 vCPUs (AMD EPYC).", "PBEsol relaxation of an element's crystal in our DFT code (2 atoms): 6 s on 8 vCPUs (AMD EPYC).", "RPBE relaxation of an element's crystal in our DFT code (2 atoms): 7 s on 8 vCPUs (AMD EPYC).", "searches for lower electronic states, and single points in r²SCAN, PBEsol and RPBE, in our DFT code, 2 runs (100 atoms): 44 to 47 s each on one H200."]}